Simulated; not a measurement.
{"formula": "C15H14ClCuN3O6", "space_group": "P-1", "property": "magnetic ground state among collinear orders", "method": {"name": "r²SCAN+rVV10", "program": "dft", "known_error": "On insulators without a U in our tests, it told rightly whether a magnet has a net moment or is an antiferromagnet in 124 of 135, missed measured ordered moments by 0.4 μB on average, and gave an order to 9 of 22 that really have none. Its competing phases and elements may have used any of our builds. Put on one zero, their energies agreed within 0.13 meV per atom in nine of ten, but about one magnetic run in fifty ended in another state."}, "notes": ["The moments are spins alone, and a site's is that within a sphere whose radius is about 0.4 of its atom's shortest bond.", "A label such as N3 counts that element's sites, in the structure's order.", "Without a U, the gap in r²SCAN+rVV10 of a compound with moments on an open d shell can be several times too narrow."], "caution": "Some of these results are doubtful; see the notes after them.", "values": {"magnetic_order": "antiferromagnetic", "kind_of_order_is_decided_in_this_method": true, "net_moment_μB_per_formula_unit": 0.0, "site_moments_μB": {"N3": [0.06, -0.06], "Cu": [0.66, -0.66], "O6": [0.06, -0.06]}, "list_of_orders": [{"order": "the ground state's order (spins opposed in all of the Cu–Cu pairs at 2.99 Å, all at 6.80 Å, all at 7.96 Å and all at 9.53 Å)", "energy_meV_per_magnetic_atom": -28}, {"order": "spins opposed in all of the Cu–Cu pairs at 2.99 Å, all at 6.80 Å, all at 7.96 Å and none at 9.53 Å", "energy_meV_per_magnetic_atom": -28}, {"order": "spins opposed in all of the Cu–Cu pairs at 2.99 Å, all at 6.80 Å, none at 7.96 Å and none at 9.53 Å", "energy_meV_per_magnetic_atom": -28}, {"order": "spins opposed in all of the Cu–Cu pairs at 2.99 Å, all at 6.80 Å, none at 7.96 Å and all at 9.53 Å", "energy_meV_per_magnetic_atom": -28}, {"order": "parallel spins", "energy_meV_per_magnetic_atom": 0}]}, "structure": {"cell": {"a": 7.171, "b": 10.492, "c": 10.961, "alpha": 102.46, "beta": 96.41, "gamma": 100.61}, "sites": [["N", "2i", 0.1397, 0.0442, 0.1409], ["N", "2i", 0.2186, 0.7557, 0.8442], ["N", "2i", 0.234, 0.6915, 0.9396], ["H", "2i", -0.0014, 0.7504, 0.0059], ["H", "2i", 0.0364, 0.8968, 0.4501], ["H", "2i", 0.0493, 0.8326, 0.6537], ["H", "2i", 0.0724, 0.4597, 0.399], ["H", "2i", 0.1313, 0.2958, 0.8308], ["H", "2i", 0.1032, 0.8015, 0.8333], ["H", "2i", 0.2733, 0.0825, 0.7682], ["H", "2i", 0.3071, 0.893, 0.3319], ["H", "2i", 0.3243, 0.4273, 0.2687], ["H", "2i", 0.2931, 0.1475, -0.0078], ["H", "2i", 0.3864, 0.2437, 0.3793], ["H", "2i", 0.4, 0.1747, 0.5817], ["H", "2i", 0.4668, 0.2228, 0.7902], ["H", "2i", 0.5006, 0.087, 0.8571], ["Cu", "2i", 0.4483, 0.606, 0.9368], ["C", "2i", 0.0328, 0.3571, 0.808], ["C", "2i", 0.0478, 0.4176, 0.7091], ["C", "2i", 0.0823, 0.5058, 0.3198], ["C", "2i", 0.1108, 0.6948, 0.017], ["C", "2i", 0.1129, 0.6273, 0.1174], ["C", "2i", 0.1632, 0.8672, 0.4885], ["C", "2i", 0.1704, 0.8302, 0.6028], ["C", "2i", 0.2251, 0.4881, 0.2469], ["C", "2i", 0.2444, 0.5464, 0.1438], ["C", "2i", 0.3162, 0.8641, 0.4212], ["C", "2i", 0.3331, 0.7887, 0.6495], ["C", "2i", 0.3459, 0.7394, 0.7645], ["C", "2i", 0.3975, 0.1468, 0.8341], ["C", "2i", 0.4789, 0.825, 0.4689], ["C", "2i", 0.4877, 0.7868, 0.5822], ["O", "2i", 0.0753, 0.9656, 0.203], ["O", "2i", 0.1176, 0.1636, 0.1657], ["O", "2i", 0.2306, 0.0081, 0.0521], ["O", "2i", 0.3379, 0.215, 0.9457], ["O", "2i", 0.3827, 0.525, 0.0748], ["O", "2i", 0.4745, 0.6771, 0.7888], ["Cl", "2i", 0.2292, 0.396, 0.6185]], "relaxed_in": "r²SCAN+rVV10", "starting_structure": "a measured one from the Crystallography Open Database"}, "ground_state": {"method": "r²SCAN+rVV10", "program": "dft", "energy_above_hull_meV_per_atom": 374}, "notes_on_the_results": {"notes": ["By their coarse meshes of k-points, the list's energies can be several meV off.", "Some of its opposed spins lie within one molecule or ion, so they may only be paired there, with no long-range order.", "Its volume ends 7% smaller than in the measured structure from which it began. The calculation leaves out thermal and zero-point expansion.", "Spins are opposed in all of the Cu–Cu pairs at 3.02 Å. The spins form alternating (0 1 −1) layers, 2.8 to 5.5 Å apart.", "This is the lowest state found from 17 collinear starts. The list's distances and energies, per Cu, are from rougher runs with fewer k-points, on the structure relaxed from parallel spins. With the two compared states relaxed and with the full k-points, this state lies 32 meV per Cu below parallel spins. The list leaves out further states, from −28 up."]}}